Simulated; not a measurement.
{"formula": "Nb4AlC3", "space_group": "P6_3/mmc", "property": "pair of antisites", "of": {"defect": "Al and Nb on each other's sites", "charge": 0}, "method": {"name": "r²SCAN supercell, relaxed in a fixed cell", "program": "dft", "known_error": "It wasn't checked against measurement; in seven tests a larger cell changed it by up to 0.34 eV, and may change it by more where the two atoms aren't neighbours or leave their sites."}, "notes": ["Two nearby atoms of unlike elements, from among Al and Nb, were exchanged in a supercell of 112 atoms that repeats every 8.3 Å, and all atoms were relaxed in the fixed cell.", "An element's sites are numbered in the order in which the structure lists them."], "structure": {"cell": {"a": 3.142, "c": 24.278}, "sites": [["Nb", "4e", 0, 0, 0.157], ["Nb", "4f", "1/3", "2/3", 0.0551], ["Al", "2c", "1/3", "2/3", 0.25], ["C", "2a", 0, 0, 0], ["C", "4f", "1/3", "2/3", 0.6083]], "relaxed_in": "r²SCAN", "starting_structure": "a calculated one from the Materials Project"}, "values": {"energy_to_exchange_two_nearby_atoms_eV": 3.23}, "ground_state": {"method": "r²SCAN", "program": "dft", "energy_above_hull_meV_per_atom": 10, "magnetic_order": "none"}, "notes_on_the_results": {"notes": ["The cheapest pair is Al–Nb1 (2.90 Å), whose exchange takes 3.23 eV.", "The mean distance to the atoms that were nearest to each site goes from 3.02 to 2.99 Å with Nb on Al's site (7 Al and 5 Nb, which end at 2.85 to 3.09 Å) and from 2.17 to 2.15 Å with Al on Nb1's site (3 C).", "A learned potential (PET-OMat) gave DFT its first guesses, and found no other low minimum by pushing the atoms around this pair, leaving aside any in which it goes back. Also relaxed: Al–Nb2 (4.73 Å), 0.07 eV higher."]}, "run_times": {"this_property": ["Choice of a supercell: 2 s on 16 vCPUs (Intel Xeon).", "The learned potential PET-OMat, relaxations of a supercell with an antisite pair (112 atoms, 2 defect positions): 39 s on 16 vCPUs (AMD EPYC).", "r²SCAN relaxation in a fixed cell, 3 runs (112 atoms, 32 k-points): from 1.8 min (6 steps) to 5.4 min (7 steps) on 16 vCPUs (AMD EPYC), summing to 11 min.", "r²SCAN single point, 8 runs: from 22 s (16 atoms, 224 k-points) to 11 min (112 atoms, 147 k-points) on 16 vCPUs (AMD EPYC), summing to 34 min.", "Together these used 12 vCPU-hours.", "Its runs, timed or not, include those on the perfect crystal."]}}